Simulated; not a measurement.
{"series": "Wet etching by H₂O₂, as an oxidant, with 3 further water molecules: Si(SiH₃)–SiH₃, with OH or F on the centre", "what_changes": "the number of F groups on the centre", "about": "These values are gathered from the members' own records, and the series may have further members that aren't given here. A pair of members is compared in the methods that have both. The methods disagree on it if two put it in opposite orders, each by more than any stated margin, and it's otherwise too close to tell if one is within that margin. Signs are counted likewise. A percentage is null where the mean size is within the margin. Agreement between methods doesn't show that they're right.", "quantities": [{"quantity": "the free-energy barrier at 25 °C, in kJ/mol, as the largest rise from the separate reactants, their complex or an intermediate", "methods_and_checks": ["Each cluster is a free molecule, whose name gives the bond that breaks after a dash, or as atoms 1 and 2 of its SMILES, and one step's rate isn't a film's etch rate. The functionals' values are def2-TZVPD single points by PySCF 2.15.1, in SMD water unless another continuum is named, on B3LYP-D4's structures, which a learned potential proposed, and with B3LYP-D4's vibrations. Any CCSD(T) is Psi4 1.11's DLPNO, with MP2's correction to the basis limit and ωB97M-V's solvation. The separate reactants are the cluster alone, and the etchant with its waters, each at 1 mol/L but for water, which is pure. Every method's barrier is along the path whose top is the lowest found by ωB97M-V, though it may start from a minimum beside that path, and every method's highest free energy is on that same path, which needn't be the lowest by the other methods. These calculations missed their check against measurements. ωB97M-V's barriers are 13 kJ/mol (17%) off on average for molecules in water, and order 49 of 53 clearly different pairs rightly, but its differences are about as far off as the measured ones are large. Against films' etch rates it's 27 kJ/mol (30%) off for Si, Ge and their compounds, and 44 (54%) too low for metals' oxides. It orders only 24 of 35 clear pairs of films rightly, and wrongly makes nitride faster than silica in dilute HF, and Ge slower than Si in H₂O₂.", "In our oxidations by peroxides, ωB97M-V is on average 14 kJ/mol (about 12% of the barrier) above CCSD(T) at 100 highest saddles whose O–O is over 1.7 Å, by up to 49, but on average level with it at 292 shorter ones. So a barrier with a long O–O is probably too high, and its choice between two mechanisms with unlike O–O lengths is unreliable.", "The products' complex is the lowest oxidised form that was found, which may lie further steps beyond the last saddle."], "members": [{"member": "Si(SiH₃)(OH)₂–SiH₃", "note": "Oxidation in several steps.", "ωB97M-V": 86.6, "PBE0-D3(BJ)": 78.3, "r²SCAN-D4": 63.0, "LC-ωPBE-D3(BJ)": 106.0, "CCSD(T)": 93.3, "ωB97M-V in C-PCM": 88.0}, {"member": "Si(SiH₃)(OH)F–SiH₃", "note": "Oxidation in several steps.", "ωB97M-V": 91.4, "PBE0-D3(BJ)": 75.3, "r²SCAN-D4": 38.2, "LC-ωPBE-D3(BJ)": 112.8, "CCSD(T)": 90.9, "ωB97M-V in C-PCM": 91.3}, {"member": "Si(SiH₃)F₂–SiH₃", "note": "Oxidation in several steps.", "ωB97M-V": 64.1, "PBE0-D3(BJ)": 53.1, "r²SCAN-D4": 26.1, "LC-ωPBE-D3(BJ)": 79.6, "CCSD(T)": 70.3, "ωB97M-V in C-PCM": 75.2}], "agreement": {"margin": 4.0, "all methods": {"on_each_member's_sign": {"agree": 3, "disagree": 0}, "on_each_pair's_order": {"agree": 2, "disagree": 1}}, "PBE0-D3(BJ) against ωB97M-V": {"on_each_member's_sign": {"agree": 3, "disagree": 0}, "on_each_pair's_order": {"agree": 2, "disagree": 0, "too_close_to_tell": 1}, "mean_difference": -11.8, "mean_absolute_difference_as_percent_of_the_mean_size": 14.6, "mean_absolute_difference_in_changes_between_members_as_percent_of_their_mean_size": 28.6}, "r²SCAN-D4 against ωB97M-V": {"on_each_member's_sign": {"agree": 3, "disagree": 0}, "on_each_pair's_order": {"agree": 2, "disagree": 1}, "mean_difference": -38.3, "mean_absolute_difference_as_percent_of_the_mean_size": 47.4, "mean_absolute_difference_in_changes_between_members_as_percent_of_their_mean_size": 108.4}, "LC-ωPBE-D3(BJ) against ωB97M-V": {"on_each_member's_sign": {"agree": 3, "disagree": 0}, "on_each_pair's_order": {"agree": 3, "disagree": 0}, "mean_difference": 18.8, "mean_absolute_difference_as_percent_of_the_mean_size": 23.3, "mean_absolute_difference_in_changes_between_members_as_percent_of_their_mean_size": 21.6}, "CCSD(T) against ωB97M-V": {"on_each_member's_sign": {"agree": 3, "disagree": 0}, "on_each_pair's_order": {"agree": 2, "disagree": 0, "too_close_to_tell": 1}, "mean_difference": 4.13, "mean_absolute_difference_as_percent_of_the_mean_size": 5.5, "mean_absolute_difference_in_changes_between_members_as_percent_of_their_mean_size": 26.4}, "ωB97M-V in C-PCM against ωB97M-V": {"on_each_member's_sign": {"agree": 3, "disagree": 0}, "on_each_pair's_order": {"agree": 2, "disagree": 0, "too_close_to_tell": 1}, "mean_difference": 4.13, "mean_absolute_difference_as_percent_of_the_mean_size": 5.2, "mean_absolute_difference_in_changes_between_members_as_percent_of_their_mean_size": 41.0}}}, {"quantity": "the path's highest free energy above the separate reactants at 25 °C, in kJ/mol", "methods_and_checks": ["Each cluster is a free molecule, whose name gives the bond that breaks after a dash, or as atoms 1 and 2 of its SMILES, and one step's rate isn't a film's etch rate. The functionals' values are def2-TZVPD single points by PySCF 2.15.1, in SMD water unless another continuum is named, on B3LYP-D4's structures, which a learned potential proposed, and with B3LYP-D4's vibrations. Any CCSD(T) is Psi4 1.11's DLPNO, with MP2's correction to the basis limit and ωB97M-V's solvation. The separate reactants are the cluster alone, and the etchant with its waters, each at 1 mol/L but for water, which is pure. Every method's barrier is along the path whose top is the lowest found by ωB97M-V, though it may start from a minimum beside that path, and every method's highest free energy is on that same path, which needn't be the lowest by the other methods. These calculations missed their check against measurements. ωB97M-V's barriers are 13 kJ/mol (17%) off on average for molecules in water, and order 49 of 53 clearly different pairs rightly, but its differences are about as far off as the measured ones are large. Against films' etch rates it's 27 kJ/mol (30%) off for Si, Ge and their compounds, and 44 (54%) too low for metals' oxides. It orders only 24 of 35 clear pairs of films rightly, and wrongly makes nitride faster than silica in dilute HF, and Ge slower than Si in H₂O₂.", "In our oxidations by peroxides, ωB97M-V is on average 14 kJ/mol (about 12% of the barrier) above CCSD(T) at 100 highest saddles whose O–O is over 1.7 Å, by up to 49, but on average level with it at 292 shorter ones. So a barrier with a long O–O is probably too high, and its choice between two mechanisms with unlike O–O lengths is unreliable.", "The products' complex is the lowest oxidised form that was found, which may lie further steps beyond the last saddle."], "members": [{"member": "Si(SiH₃)(OH)₂–SiH₃", "ωB97M-V": 86.6, "PBE0-D3(BJ)": 78.3, "r²SCAN-D4": 63.0, "LC-ωPBE-D3(BJ)": 106.0, "CCSD(T)": 93.3, "ωB97M-V in C-PCM": 88.0}, {"member": "Si(SiH₃)(OH)F–SiH₃", "ωB97M-V": 91.4, "PBE0-D3(BJ)": 75.3, "r²SCAN-D4": 38.2, "LC-ωPBE-D3(BJ)": 112.8, "CCSD(T)": 90.9, "ωB97M-V in C-PCM": 91.3}, {"member": "Si(SiH₃)F₂–SiH₃", "ωB97M-V": 64.1, "PBE0-D3(BJ)": 53.1, "r²SCAN-D4": 26.1, "LC-ωPBE-D3(BJ)": 79.6, "CCSD(T)": 70.3, "ωB97M-V in C-PCM": 75.2}], "agreement": {"margin": 4.0, "all methods": {"on_each_member's_sign": {"agree": 3, "disagree": 0}, "on_each_pair's_order": {"agree": 2, "disagree": 1}}, "PBE0-D3(BJ) against ωB97M-V": {"on_each_member's_sign": {"agree": 3, "disagree": 0}, "on_each_pair's_order": {"agree": 2, "disagree": 0, "too_close_to_tell": 1}, "mean_difference": -11.8, "mean_absolute_difference_as_percent_of_the_mean_size": 14.6, "mean_absolute_difference_in_changes_between_members_as_percent_of_their_mean_size": 28.6}, "r²SCAN-D4 against ωB97M-V": {"on_each_member's_sign": {"agree": 3, "disagree": 0}, "on_each_pair's_order": {"agree": 2, "disagree": 1}, "mean_difference": -38.3, "mean_absolute_difference_as_percent_of_the_mean_size": 47.4, "mean_absolute_difference_in_changes_between_members_as_percent_of_their_mean_size": 108.4}, "LC-ωPBE-D3(BJ) against ωB97M-V": {"on_each_member's_sign": {"agree": 3, "disagree": 0}, "on_each_pair's_order": {"agree": 3, "disagree": 0}, "mean_difference": 18.8, "mean_absolute_difference_as_percent_of_the_mean_size": 23.3, "mean_absolute_difference_in_changes_between_members_as_percent_of_their_mean_size": 21.6}, "CCSD(T) against ωB97M-V": {"on_each_member's_sign": {"agree": 3, "disagree": 0}, "on_each_pair's_order": {"agree": 2, "disagree": 0, "too_close_to_tell": 1}, "mean_difference": 4.13, "mean_absolute_difference_as_percent_of_the_mean_size": 5.5, "mean_absolute_difference_in_changes_between_members_as_percent_of_their_mean_size": 26.4}, "ωB97M-V in C-PCM against ωB97M-V": {"on_each_member's_sign": {"agree": 3, "disagree": 0}, "on_each_pair's_order": {"agree": 2, "disagree": 0, "too_close_to_tell": 1}, "mean_difference": 4.13, "mean_absolute_difference_as_percent_of_the_mean_size": 5.2, "mean_absolute_difference_in_changes_between_members_as_percent_of_their_mean_size": 41.0}}}, {"quantity": "the free energy of the whole reaction with the neutral reagent, between separate molecules with no explicit water at 25 °C, in kJ/mol", "methods_and_checks": ["Each cluster is a free molecule, whose name gives the bond that breaks after a dash, or as atoms 1 and 2 of its SMILES, and one step's rate isn't a film's etch rate. The functionals' values are def2-TZVPD single points by PySCF 2.15.1, in SMD water unless another continuum is named, on B3LYP-D4's structures, which a learned potential proposed, and with B3LYP-D4's vibrations. Any CCSD(T) is Psi4 1.11's DLPNO, with MP2's correction to the basis limit and ωB97M-V's solvation. The separate reactants are the cluster alone, and the etchant with its waters, each at 1 mol/L but for water, which is pure.", "Against eight measured equilibria, ωB97M-V's net reactions are 28 kJ/mol (109%) too favourable for the four in which HF replaces a borate's OH, and 6 (47%) off on average for the rest."], "members": [{"member": "Si(SiH₃)(OH)₂–SiH₃", "ωB97M-V": -546.1, "PBE0-D3(BJ)": -519.1, "r²SCAN-D4": -534.9, "LC-ωPBE-D3(BJ)": -534.3, "CCSD(T)": -556.0, "ωB97M-V in C-PCM": -548.6}, {"member": "Si(SiH₃)(OH)F–SiH₃", "ωB97M-V": -547.4, "PBE0-D3(BJ)": -520.7, "r²SCAN-D4": -536.7, "LC-ωPBE-D3(BJ)": -535.6, "CCSD(T)": -557.9, "ωB97M-V in C-PCM": -549.8}, {"member": "Si(SiH₃)F₂–SiH₃", "ωB97M-V": -549.8, "PBE0-D3(BJ)": -523.6, "r²SCAN-D4": -539.0, "LC-ωPBE-D3(BJ)": -538.9, "CCSD(T)": -560.7, "ωB97M-V in C-PCM": -552.3}], "agreement": {"margin": 4.0, "all methods": {"on_each_member's_sign": {"agree": 3, "disagree": 0}, "on_each_pair's_order": {"agree": 0, "disagree": 0, "too_close_to_tell": 3}}, "PBE0-D3(BJ) against ωB97M-V": {"on_each_member's_sign": {"agree": 3, "disagree": 0}, "on_each_pair's_order": {"agree": 0, "disagree": 0, "too_close_to_tell": 3}, "mean_difference": 26.6, "mean_absolute_difference_as_percent_of_the_mean_size": 4.9, "mean_absolute_difference_in_changes_between_members_as_percent_of_their_mean_size": null}, "r²SCAN-D4 against ωB97M-V": {"on_each_member's_sign": {"agree": 3, "disagree": 0}, "on_each_pair's_order": {"agree": 0, "disagree": 0, "too_close_to_tell": 3}, "mean_difference": 10.9, "mean_absolute_difference_as_percent_of_the_mean_size": 2.0, "mean_absolute_difference_in_changes_between_members_as_percent_of_their_mean_size": null}, "LC-ωPBE-D3(BJ) against ωB97M-V": {"on_each_member's_sign": {"agree": 3, "disagree": 0}, "on_each_pair's_order": {"agree": 0, "disagree": 0, "too_close_to_tell": 3}, "mean_difference": 11.5, "mean_absolute_difference_as_percent_of_the_mean_size": 2.1, "mean_absolute_difference_in_changes_between_members_as_percent_of_their_mean_size": null}, "CCSD(T) against ωB97M-V": {"on_each_member's_sign": {"agree": 3, "disagree": 0}, "on_each_pair's_order": {"agree": 0, "disagree": 0, "too_close_to_tell": 3}, "mean_difference": -10.4, "mean_absolute_difference_as_percent_of_the_mean_size": 1.9, "mean_absolute_difference_in_changes_between_members_as_percent_of_their_mean_size": null}, "ωB97M-V in C-PCM against ωB97M-V": {"on_each_member's_sign": {"agree": 3, "disagree": 0}, "on_each_pair's_order": {"agree": 0, "disagree": 0, "too_close_to_tell": 3}, "mean_difference": -2.47, "mean_absolute_difference_as_percent_of_the_mean_size": 0.5, "mean_absolute_difference_in_changes_between_members_as_percent_of_their_mean_size": null}}}]}